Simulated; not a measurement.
{"formula": "TiRhIrSn", "space_group": "I-4m2", "property": "relaxed structure and formation energy", "method": {"name": "r²SCAN", "program": "our DFT code", "known_error": "On alloys and other crystals with few anions or none in our tests, it missed measured formation enthalpies by 0.05 eV per atom and volumes by 1.5% on average. Its competing phases and elements may have used any of our builds. Put on one zero, their energies agreed within 0.13 meV per atom in nine of ten, but about one magnetic run in fifty ended in another state."}, "notes": ["A learned potential took the relaxation's first steps, and DFT finished it. No distortion of lower symmetry was looked for, except any that an order of spins or orbitals brings, so the crystal may be unstable against one.", "The values with spin–orbit coupling rest on a further run, with no atom moved. All the others leave it out. In our tests on six compounds, our DFT code and VASP differed by 0.01 eV per atom on average in the coupling's effect on the formation energy.", "The hull is built from a list of measured and predicted phases of these elements, in the same method. Most of those were relaxed by a learned potential and then loosely by DFT, which in a few left the potential's cell as it was.", "In our tests the cohesive energies of 22 transition metals missed by 0.4 eV per atom on average, and a compound carries its elements' errors in proportion.", "The states at the Fermi level are averaged over about 0.1 eV.", "Our list of phases has no other structure of this formula, so none was compared.", "r²SCAN puts grey tin, the reference for Sn, about 0.1 eV per atom too far below white tin, the metal (against the real difference in Mehl et al., arXiv:2010.07168). So a metal's formation energy can be about 0.1 eV too high for each Sn atom, as our fit to measured intermetallics also finds, with a wide scatter. That changes its energy above the hull only where elemental Sn is a competing phase."], "structure": {"cell": {"a": 4.113, "c": 7.386}, "sites": [["Ti", "2a", 0, 0, 0], ["Rh", "2c", 0, 0.5, 0.25], ["Ir", "2d", 0, 0.5, 0.75], ["Sn", "2b", 0, 0, 0.5]], "relaxed_in": "r²SCAN", "before_relaxation": {"source": "a calculated one from the Alexandria database", "space_group": "I-4m2", "cell": {"a": 4.137, "c": 7.458}, "sites": [["Ti", "2a", 0, 0, 0], ["Rh", "2c", 0, 0.5, 0.25], ["Ir", "2d", 0, 0.5, 0.75], ["Sn", "2b", 0, 0, 0.5]]}}, "values": {"formation_energy_eV_per_atom": -0.726, "energy_above_hull_meV_per_atom": 16, "cohesive_energy_eV_per_atom": 5.85, "band_gap_eV": 0.0, "states_at_fermi_level_per_eV_per_atom": 0.2, "unenhanced_sommerfeld_coefficient_mJ_per_K2_per_mol_of_atoms": 0.46, "density_g_per_cm3": 12.27, "volume_Å3_per_atom": 15.62, "magnetic_order": "none", "formation_energy_with_spin_orbit_eV_per_atom": -0.715, "band_gap_with_spin_orbit_eV": 0.0, "states_at_fermi_level_with_spin_orbit_per_eV_per_atom": 0.19, "dimensions_of_bonding": 3, "is_polar": false, "nearest_neighbours_Å": {"Rh–Sn": 2.76, "Ti–Ir": 2.76, "Ti–Rh": 2.76}, "neighbours": {"Ti": "4 Rh at 2.76 Å, 4 Ir at 2.76 Å and 4 Sn at 2.91 Å [cuboctahedron]", "Rh": "4 Ti at 2.76 Å, 4 Sn at 2.76 Å and 4 Ir at 2.91 Å [cuboctahedron]", "Ir": "4 Ti at 2.76 Å, 4 Sn at 2.76 Å and 4 Rh at 2.91 Å [cuboctahedron]", "Sn": "4 Rh at 2.76 Å, 4 Ir at 2.76 Å and 4 Ti at 2.91 Å [cuboctahedron]"}, "lowest_mixture_of_other_formulas": [{"formula": "Ti3Ir4", "space_group": "P-1", "share_of_atoms": 0.422, "formation_energy_eV_per_atom": -0.93, "structure_is_by_analogy": true}, {"formula": "Rh5Sn7", "space_group": "I4mm", "share_of_atoms": 0.31, "formation_energy_eV_per_atom": -0.453, "structure_is_by_analogy": true}, {"formula": "Rh2TiSn", "space_group": "I4/mmm", "share_of_atoms": 0.241, "formation_energy_eV_per_atom": -0.783, "structure_is_from": "OQMD"}, {"formula": "TiIrSn", "space_group": "Cm", "share_of_atoms": 0.026, "formation_energy_eV_per_atom": -0.726, "structure_is_by_analogy": true}], "energy_above_that_mixture_meV_per_atom": 16}, "notes_on_the_results": {"notes": ["The formation energy is relative to ω-Ti (lower in r²SCAN than its usual form), fcc Rh, fcc Ir and grey Sn.", "No lower state came from starting with parallel or opposed spins.", "It has no gap, as the valence and conduction bands overlap, by at least 0.58 eV.", "With spin–orbit coupling it has no gap, as the valence and conduction bands overlap by at least 0.60 eV. Without it there is none, as they overlap by at least 0.58 eV. The two overlaps come from different k-points, so a change in them needn't all be the coupling's."]}, "run_times": {"relaxation_and_ground_state": ["The learned potential PET-MAD, first guess at the structure, which DFT may not use (4 atoms): 15 s on 4 vCPUs (AMD EPYC).", "Our DFT code, r²SCAN single point, 7 runs: from 10 s (4 atoms, 128 k-points, spin-polarised) to 41 s (8 atoms, 300 k-points, spin-polarised, light settings) on 4 vCPUs (Intel Xeon), summing to 2.4 min.", "Our DFT code, r²SCAN single point (8 atoms, 300 k-points, spin-polarised, light settings): 12 s on 16 vCPUs (Intel Xeon).", "Our DFT code, r²SCAN relaxation (4 atoms, 600 k-points, 5 steps): 16 s on 4 vCPUs (Intel Xeon).", "Our DFT code, r²SCAN relaxation (4 atoms, 3,456 k-points, 4 steps): 17 s on 16 vCPUs (Intel Xeon).", "Our DFT code, r²SCAN single point with band energies, 3 runs (4 atoms, 800 k-points): from 12 s (bands at 16 k-points) to 32 s (bands at 301 k-points) on 4 vCPUs (Intel Xeon), summing to 56 s.", "Our DFT code, r²SCAN single point with band energies (4 atoms, 800 k-points, bands at 970 k-points): 18 s on 16 vCPUs (Intel Xeon).", "Our DFT code, r²SCAN single point with density of states (4 atoms, 14×14×14 k-mesh): 36 s on 4 vCPUs (Intel Xeon).", "Our DFT code, r²SCAN+SOC single point with density of states (4 atoms, 14×14×14 k-mesh): 31 s on 16 vCPUs (Intel Xeon).", "Our DFT code, r²SCAN+SOC single point with band energies (4 atoms, 14×14×14 k-mesh, bands at 11 k-points): 18 s on 16 vCPUs (Intel Xeon).", "Together these used 43 vCPU-minutes."]}}